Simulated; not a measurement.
{"material": "Ag(001) on Ti-ended Ti₅Si₃(0001) (Mn₅Si₃ structure)", "family": "metal films on silicides and a germanide", "design": {"metal": "Ag(001)", "substrate": "Ti5Si3(0001):Ti"}, "interface": "Ag(001) on Ti-ended Ti₅Si₃(0001) (Mn₅Si₃ structure)", "metal_structure": "fcc", "model": "A clean film on a clean face, at 0 K. It is strained to a common cell with at least six of its atoms to a layer, and never to a smaller one or a multiple of that, even where the two lattices match, so it usually meets the face at many different sites. The work of adhesion is the work to part them, or twice the metal's surface energy if that is less. The contact angle follows from it by the Young–Dupré equation.", "method": "r²SCAN+rVV10 with PAW at 450 eV, in the DFT code. The learned potential PET-MAD searched for the face's reconstruction and the film's placing, and DFT relaxed the lowest that it found, with the ceramic's lower half held and the film's outer layers rigid. There is no dipole correction. Each material's crystal and surface energy, and an insulator's band edges, were calculated once beforehand, and aren't among this design's timed runs.", "check_against_measurements": {"summary": "No measurement of wetting was found for these crystals, so the values are unchecked. On insulating oxides and halides, the same method's changes were 0.73 J/m² off, against 0.84 for predicting none.", "properties": {}}, "warnings": ["This face's ending names its highest atoms, or an ionic crystal's highest cation, which needn't make up its whole outer plane.", "To fit the cell, the film is strained by over 7% in one direction, far more than a thick film would hold. The work to part is that strained film's, while the metal's surface energy, which sets the contact angle and caps the work of adhesion, is the unstrained one."], "caution": "Some of these results are doubtful; see the notes after them.", "work_of_adhesion_J_per_m2": 2.59, "work_to_part_J_per_m2": 2.63, "work_to_part_before_sides_relax_J_per_m2": 3.36, "work_to_part_by_PET_MAD_J_per_m2": 2.18, "given_back_as_sides_relax_J_per_m2": {"film": 0.65, "ceramic": 0.09}, "contact_angle_degrees": 0, "metal_surface_energy_J_per_m2": 1.29, "ceramic_surface_energy_mean_of_both_faces_J_per_m2": 2.35, "first_layer_above_highest_ceramic_atom_angstrom": 1.22, "first_layer_to_nearest_ceramic_atom": {"Ag–Ti": {"least_angstrom": 2.66, "mean_angstrom": 2.83, "film_atoms": 12, "film_atoms_near_the_least": 11, "near_means_within_angstrom": 0.35}, "Ag–Si": {"least_angstrom": 2.58, "mean_angstrom": 2.91, "film_atoms": 12, "film_atoms_near_the_least": 6, "near_means_within_angstrom": 0.35}}, "in_the_top_angstrom_of_a_cell_of_the_bare_face": "2 Ti", "area_angstrom2": 95.7, "film_principal_strains": [0.0528, -0.0882], "angle_as_laid_between_film_shortest_in_plane_bond_and_face_shortest_repeat_degrees": 10.9, "k_mesh": [4, 2, 1], "crystals": ["Ti₅Si₃ is indexed in P63/mcm, with a = 7.432 Å, c = 5.100 Å, as DFT relaxed it. It started from the Crystallography Open Database's entry 1541130, which PET-MAD relaxed first."], "structure_relaxed_by_PET_MAD": {"cell_angstrom": [[-3.716, 6.436, 0.0], [-11.148, -6.436, 0.0], [0.0, 0.0, 28.004]], "elements": ["Ti", "Ti", "Ti", "Ti", "Ti", "Ti", "Si", "Si", "Si", "Si", "Si", "Si", "Ti", "Ti", "Ti", "Ti", "Ti", "Ti", "Ti", "Ti", "Ti", "Ti", "Si", "Si", "Si", "Si", "Si", "Si", "Ti", "Ti", "Ti", "Ti", "Ti", "Ti", "Ti", "Ti", "Ti", "Ti", "Si", "Si", "Si", "Si", "Si", "Si", "Ti", "Ti", "Ti", "Ti", "Ti", "Ti", "Ti", "Ti", "Ti", "Ti", "Si", "Si", "Si", "Si", "Si", "Si", "Ti", "Ti", "Ti", "Ti", "Ag", "Ag", "Ag", "Ag", "Ag", "Ag", "Ag", "Ag", "Ag", "Ag", "Ag", "Ag", "Ag", "Ag", "Ag", "Ag", "Ag", "Ag", "Ag", "Ag", "Ag", "Ag", "Ag", "Ag", "Ag", "Ag", "Ag", "Ag", "Ag", "Ag", "Ag", "Ag", "Ag", "Ag", "Ag", "Ag", "Ag", "Ag", "Ag", "Ag", "Ag", "Ag", "Ag", "Ag", "Ag", "Ag", "Ag", "Ag"], "positions_angstrom": [[-5.559, 0.001, 5.673], [-12.991, 0.001, 5.673], [-4.653, 4.814, 5.672], [-8.369, -1.622, 5.672], [-12.084, -4.812, 5.672], [-8.368, 1.624, 5.672], [-2.872, 0.001, 5.5], [-10.304, 0.001, 5.5], [-5.994, 2.489, 5.5], [-9.71, -3.947, 5.5], [-13.426, -2.487, 5.503], [-5.994, -2.487, 5.503], [-3.716, 2.146, 6.614], [-11.147, 2.146, 6.614], [-3.714, -2.144, 6.614], [-11.146, -2.144, 6.614], [-1.835, 0.001, 8.087], [-9.267, 0.001, 8.087], [-6.514, 1.591, 8.088], [-10.23, -4.845, 8.088], [-13.945, -1.59, 8.089], [-6.513, -1.59, 8.089], [-4.486, 0.0, 8.052], [-11.918, 0.0, 8.052], [-5.188, 3.886, 8.053], [-8.904, -2.55, 8.053], [-12.62, -3.885, 8.052], [-8.904, 2.551, 8.052], [-3.716, -2.145, 9.327], [-11.148, -2.145, 9.327], [-3.716, 2.145, 9.327], [-7.432, -4.291, 9.327], [-5.584, 0.002, 10.618], [-13.005, -0.003, 10.616], [-4.641, 4.826, 10.618], [-8.355, -1.597, 10.62], [-0.92, 1.594, 10.595], [-8.364, 1.616, 10.642], [-2.932, -0.007, 10.61], [-10.353, 0.007, 10.631], [-5.977, 2.535, 10.629], [-9.675, -3.9, 10.609], [-2.25, 3.895, 10.62], [-5.971, -2.53, 10.632], [-3.725, 2.143, 11.947], [-11.14, 2.148, 11.976], [-3.723, -2.151, 11.976], [-11.144, -2.14, 11.947], [-1.871, -0.029, 13.063], [-9.277, 0.02, 13.133], [-6.526, 1.608, 13.13], [-10.188, -4.831, 13.062], [-2.784, 4.82, 13.094], [-6.519, -1.583, 13.127], [-4.493, 0.008, 13.15], [-11.898, -0.007, 13.198], [-5.193, 3.864, 13.198], [-8.91, -2.54, 13.149], [-1.474, 2.549, 13.096], [-8.921, 2.58, 13.26], [-7.435, 4.384, 14.612], [-11.133, -2.217, 14.545], [-3.662, 2.098, 14.542], [-11.227, 2.198, 14.609], [-5.834, 2.749, 16.015], [-9.435, 6.51, 15.527], [-9.667, 3.87, 16.097], [-10.614, -0.006, 16.01], [-11.99, 7.897, 15.663], [-12.069, 4.989, 15.531], [-13.227, -0.131, 15.518], [-13.169, -2.942, 16.188], [-13.439, 2.578, 16.253], [-15.609, 1.289, 15.255], [-4.425, 4.954, 15.519], [-6.664, 6.494, 16.258], [-3.614, 1.995, 18.126], [-5.498, 4.928, 18.227], [-6.414, 2.267, 18.481], [-7.26, -0.3, 17.976], [-8.285, 5.566, 18.247], [-9.085, 2.846, 18.415], [-9.911, 0.241, 18.483], [-11.072, -2.316, 18.121], [-11.836, 3.523, 18.247], [-12.67, 0.789, 18.226], [-13.884, -1.696, 18.362], [-15.607, 1.278, 18.124], [-5.41, 0.772, 20.466], [-7.267, 3.99, 20.466], [-8.196, 1.308, 20.466], [-9.125, -1.374, 20.466], [-10.054, 4.526, 20.466], [-10.983, 1.844, 20.466], [-11.912, -0.838, 20.466], [-12.841, -3.519, 20.466], [-13.77, 2.381, 20.466], [-14.699, -0.301, 20.466], [-4.48, 3.453, 20.466], [-6.338, 6.671, 20.466], [-3.552, 1.844, 22.504], [-5.41, 5.062, 22.504], [-6.338, 2.381, 22.504], [-7.267, -0.301, 22.504], [-8.196, 5.599, 22.504], [-9.125, 2.917, 22.504], [-10.054, 0.235, 22.504], [-10.983, -2.446, 22.504], [-11.912, 3.453, 22.504], [-12.841, 0.772, 22.504], [-13.77, -1.91, 22.504], [-15.628, 1.308, 22.504]]}, "structure_relaxed_by_DFT": {"cell_angstrom": [[-3.716, 6.436, 0.0], [-11.148, -6.436, 0.0], [0.0, 0.0, 28.004]], "elements": ["Ti", "Ti", "Ti", "Ti", "Ti", "Ti", "Si", "Si", "Si", "Si", "Si", "Si", "Ti", "Ti", "Ti", "Ti", "Ti", "Ti", "Ti", "Ti", "Ti", "Ti", "Si", "Si", "Si", "Si", "Si", "Si", "Ti", "Ti", "Ti", "Ti", "Ti", "Ti", "Ti", "Ti", "Ti", "Ti", "Si", "Si", "Si", "Si", "Si", "Si", "Ti", "Ti", "Ti", "Ti", "Ti", "Ti", "Ti", "Ti", "Ti", "Ti", "Si", "Si", "Si", "Si", "Si", "Si", "Ti", "Ti", "Ti", "Ti", "Ag", "Ag", "Ag", "Ag", "Ag", "Ag", "Ag", "Ag", "Ag", "Ag", "Ag", "Ag", "Ag", "Ag", "Ag", "Ag", "Ag", "Ag", "Ag", "Ag", "Ag", "Ag", "Ag", "Ag", "Ag", "Ag", "Ag", "Ag", "Ag", "Ag", "Ag", "Ag", "Ag", "Ag", "Ag", "Ag", "Ag", "Ag", "Ag", "Ag", "Ag", "Ag", "Ag", "Ag", "Ag", "Ag", "Ag", "Ag"], "positions_angstrom": [[-5.559, 0.001, 5.673], [-12.991, 0.001, 5.673], [-4.653, 4.814, 5.672], [-8.369, -1.622, 5.672], [-12.084, -4.812, 5.672], [-8.368, 1.624, 5.672], [-2.872, 0.001, 5.5], [-10.304, 0.001, 5.5], [-5.994, 2.489, 5.5], [-9.71, -3.947, 5.5], [-13.426, -2.487, 5.503], [-5.994, -2.487, 5.503], [-3.716, 2.146, 6.614], [-11.147, 2.146, 6.614], [-3.714, -2.144, 6.614], [-11.146, -2.144, 6.614], [-1.835, 0.001, 8.087], [-9.267, 0.001, 8.087], [-6.514, 1.591, 8.088], [-10.23, -4.845, 8.088], [-13.945, -1.59, 8.089], [-6.513, -1.59, 8.089], [-4.486, 0.0, 8.052], [-11.918, 0.0, 8.052], [-5.188, 3.886, 8.053], [-8.904, -2.55, 8.053], [-12.62, -3.885, 8.052], [-8.904, 2.551, 8.052], [-3.716, -2.145, 9.327], [-11.148, -2.145, 9.327], [-3.716, 2.145, 9.327], [-7.432, -4.291, 9.327], [-5.586, 0.005, 10.594], [-13.014, -0.002, 10.598], [-4.638, 4.834, 10.598], [-8.358, -1.595, 10.594], [-0.918, 1.591, 10.584], [-8.362, 1.612, 10.613], [-2.938, -0.004, 10.603], [-10.363, 0.005, 10.61], [-5.97, 2.542, 10.61], [-9.675, -3.893, 10.604], [-2.245, 3.889, 10.602], [-5.971, -2.53, 10.606], [-3.718, 2.148, 11.921], [-11.136, 2.148, 11.939], [-3.724, -2.154, 11.939], [-11.149, -2.142, 11.921], [-1.864, -0.021, 13.02], [-9.268, 0.016, 13.051], [-6.527, 1.597, 13.051], [-10.198, -4.833, 13.02], [-2.786, 4.825, 13.028], [-6.519, -1.582, 13.051], [-4.492, 0.009, 13.137], [-11.904, -0.006, 13.186], [-5.191, 3.869, 13.188], [-8.91, -2.542, 13.137], [-1.47, 2.545, 13.132], [-8.912, 2.564, 13.242], [-7.451, 4.361, 14.528], [-11.12, -2.188, 14.506], [-3.695, 2.097, 14.507], [-11.199, 2.196, 14.527], [-5.847, 2.763, 15.932], [-9.473, 6.52, 15.456], [-9.68, 3.892, 16.017], [-10.619, 0.007, 15.932], [-12.0, 7.91, 15.616], [-12.059, 5.026, 15.454], [-13.233, -0.128, 15.456], [-13.182, -2.918, 16.073], [-13.394, 2.586, 16.142], [-15.608, 1.285, 15.268], [-4.423, 4.96, 15.457], [-6.693, 6.456, 16.145], [-3.619, 1.97, 18.005], [-5.478, 4.956, 18.14], [-6.399, 2.293, 18.384], [-7.27, -0.293, 17.923], [-8.286, 5.556, 18.152], [-9.075, 2.834, 18.296], [-9.945, 0.246, 18.386], [-11.05, -2.324, 18.005], [-11.824, 3.512, 18.153], [-12.711, 0.781, 18.14], [-13.864, -1.741, 18.282], [-15.627, 1.312, 18.098], [-5.408, 0.772, 20.333], [-7.266, 3.99, 20.333], [-8.194, 1.308, 20.333], [-9.124, -1.373, 20.333], [-10.052, 4.526, 20.333], [-10.981, 1.845, 20.333], [-11.91, -0.837, 20.333], [-12.839, -3.519, 20.333], [-13.768, 2.381, 20.333], [-14.697, -0.3, 20.333], [-4.479, 3.454, 20.333], [-6.337, 6.672, 20.333], [-3.55, 1.845, 22.37], [-5.408, 5.063, 22.37], [-6.336, 2.381, 22.37], [-7.266, -0.3, 22.37], [-8.194, 5.599, 22.37], [-9.123, 2.918, 22.37], [-10.052, 0.236, 22.37], [-10.981, -2.446, 22.37], [-11.91, 3.454, 22.37], [-12.839, 0.772, 22.37], [-13.768, -1.91, 22.37], [-15.626, 1.308, 22.37]]}, "work_of_adhesion_is_capped": "The calculated work to part is larger than the metal's own work of cohesion, so the work of adhesion is the latter. The work to part is the interface's, and a margin of under about 0.1 J/m² doesn't settle which would break first.", "notes_on_the_results": {"warnings": ["The first layer's atoms have moved sideways against one another by 1.3 Å in rms, so that layer has turned or rearranged under the rest of the film, and the results are for that structure. In PET-MAD this placing takes 2.18 J/m² to part, against a median of 2.17 for all 16."]}, "run_times": ["search of a film's placings with PET-MAD (112 atoms): 170 s on 16 vCPUs (AMD EPYC).", "r²SCAN+rVV10 relaxation of a slab, 6 runs (48 to 112 atoms): 46 to 1,028 s each on 16 vCPUs (AMD EPYC)."]}